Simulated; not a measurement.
{"formula": "AgIn2SbTe2", "space_group": "I-4m2", "property": "surface energy and band edges", "of": {"face": "(1 1 2)", "termination": "InTe, with AgSb at 1.03 Å beneath it as cut"}, "method": {"name": "r²SCAN+rVV10 on a slab, with HSE06 for the band edges that are marked so", "program": "dft", "known_error": "In our tests on ten faces, ionisation energies were on average 0.4 eV off in HSE06 and 0.8 in r²SCAN, and up to 1.1 and 1.7 too low (MgO), and seven faces' affinities 0.3 and 0.4 eV off on average, and up to 0.9 and 1.2; the surface energy is untested."}, "notes": ["Those differ slightly, which adds to the error of any difference between the runs, and can by itself fail a check.", "The cut breaks 3.0 Ag–Te (2.77 Å), 3.0 In–Sb (2.81 Å) and 3.0 In–Te (2.83 Å) bonds per nm², for the two new faces together.", "The slab is bare and stoichiometric. A learned potential (PET-OMat) chose its cut and starting positions, from which r²SCAN+rVV10 relaxed it, with its middle held. A reconstruction may have been missed.", "The remaining notes are on the crystal's structure and ground state.", "r²SCAN+rVV10 puts Cu's and Ag's filled d levels too high, so such a compound's gap is typically 0.6 to 1.1 eV too narrow, and can close.", "With spin–orbit coupling a gap in r²SCAN+rVV10 is usually too narrow, so it needn't be nearer the real one than the gap without."], "caution": "Some of these results are doubtful; see the notes after them.", "structure": {"cell": {"a": 4.562, "c": 19.532}, "sites": [["Ag", "2a", 0, 0, 0], ["In", "4e", 0, 0, 0.3338], ["Sb", "2c", 0, 0.5, 0.25], ["Te", "4f", 0, 0.5, 0.5804]], "relaxed_in": "r²SCAN+rVV10", "starting_structure": "a calculated one, made by putting other elements into a structure from the Materials Project or the Crystallography Open Database and relaxing it with the learned potential PET-OMat", "slab": {"atoms": 42, "thickness_A": 21.4, "surface_cell": {"a": 6.45, "b": 10.29, "gamma": 90.0}}}, "values": {"surface_energy_J_per_m2": 0.55, "ionisation_energy_eV": 4.88, "electron_affinity_eV": 4.76, "ionisation_energy_hse06_eV": 5.09, "electron_affinity_hse06_eV": 4.59, "gap_at_face_eV": 0.12, "tensile_surface_stress_averaged_over_directions_N_per_m": 0.7, "outer_atoms_move_out_from_slab_middle_A": {"In": -1.23, "Te": -0.33}}, "ground_state": {"method": "r²SCAN+rVV10", "program": "dft", "energy_above_hull_meV_per_atom": 17, "magnetic_order": "none"}, "notes_on_the_results": {"notes": ["Relaxing forms new Sb–Te bonds of 2.87 Å.", "It moves In atoms by up to 2.4 Å, so the values are of a face that has rearranged, and may no longer end as it was cut.", "The values leave out spin–orbit coupling, which takes the crystal's gap from 0.12 to 0.00 eV, and can move both band edges. If it inverts the bands, the real face may have states that cross the gap."]}, "run_times": {"this_property": ["The learned potential PET-OMat, first guess at the structure, which DFT may not use (6 atoms): 10 s on 4 vCPUs (AMD EPYC).", "The learned potential PET-OMat, screening and relaxations of candidate slabs, 3 runs (at most 128 atoms): from 37 s (1 face) to 4.1 min (13 faces) on 16 vCPUs (AMD EPYC), summing to 5.9 min.", "r²SCAN+rVV10 relaxation in a fixed cell (24 atoms, 16 k-points, cell with vacuum, 4 steps): 4 s on one H100 GPU.", "r²SCAN+rVV10 relaxation in a fixed cell, 5 runs (cell with vacuum): from 42 s (36 atoms, 16 k-points, 2 steps) to 3.6 min (30 atoms, 12 k-points, 21 steps) on 16 vCPUs (AMD EPYC), summing to 9.0 min.", "r²SCAN+rVV10 single point, 5 runs: from 19 s (12 atoms, 100 k-points) to 35 s (6 atoms, 165 k-points) on 4 vCPUs (AMD EPYC), summing to 2.3 min.", "r²SCAN+rVV10 single point, 7 runs (cell with vacuum): from 20 s (30 atoms, 6 k-points) to 79 s (48 atoms, 15 k-points) on 16 vCPUs (AMD EPYC), summing to 5.2 min.", "r²SCAN+rVV10 single point with band energies, 3 runs (cell with vacuum): from 63 s (36 atoms, 25 k-points, bands at 16 k-points) to 2.9 min (48 atoms, 15 k-points, bands at 14 k-points) on 16 vCPUs (AMD EPYC), summing to 5.8 min.", "r²SCAN+rVV10 single point with band energies, 2 runs (6 atoms, bands at 1 k-point): 10 s (72 k-points) and 13 s (147 k-points) on 4 vCPUs (AMD EPYC).", "HSE06 single point (6 atoms, 72 k-points): 13 s on 16 vCPUs (AMD EPYC).", "HSE06 single point, 4 runs: from 19 s (6 atoms, 72 k-points) to 1.7 h (30 atoms, 6 k-points, cell with vacuum) on 16 vCPUs (AMD EPYC), summing to 3.5 h.", "HSE06 single point with band energies (6 atoms, 72 k-points, bands at 3 k-points): 21 s on 16 vCPUs (AMD EPYC).", "Together these used 64 vCPU-hours and 4 s of an H100.", "These runs were for 3 cuts of its faces together."]}}